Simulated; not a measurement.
{"material": "amorphous SiO₂/largely crystalline HfO₂ with an oxide layer of 75% La and 25% Hg", "family": "dipole layers between amorphous silica and largely crystalline hafnia", "design": {"dopant": "La", "codopant": "Hg", "share": 25}, "added_cations_1e14_per_cm2": {"Hg": 1.81, "La": 5.44}, "method": "Learned potentials made this structure. NEP89 quenched the two films, and PET-MAD relaxed them, and then, with every mass set to 25 u, melted the middle of the stack at 5000 K, held it at 3200 K for 4.5 ps, cooled it to 1400 K in 9 ps and then to 100 K, and relaxed it. r²SCAN at 500 eV (PAW, Γ point, dipole correction) then relaxed it for up to 12 steps, towards 0.12 eV/Å. Atoms tagged 0 stayed where the potentials put them, and those tagged 2 moved as one body. The undoped stacks' and crystalline oxides' values were calculated beforehand in the DFT code, with the same PAW files. A threshold shift is the vacuum step of a blank, which is the same stack with a layer of HfO₂, less this stack's.", "check_against_measurements": "This method missed its check: for six elements, differences between mean shifts were 0.32 V off, where 0.25 was allowed and predicting no change gives 0.44. That supports a large change's direction, and not its size. The other quantities are unchecked. No measured shift was compared for Hg.", "limits": "There is no silicon channel, gate metal or fixed charge, and the layer was put at the interface by hand. The potentials have no explicit long-range electrostatics. PET-MAD's energies favour large dipoles more than r²SCAN's do, so it probably exaggerates differences between layers. The slab's free faces can set its gap. The melt's height is fixed by an assumed volume for each oxide, which the added thickness mostly repeats.", "note": "This is one small glass. Its step scatters from glass to glass by 0.6 to 1.2 V, depending on the layer, so only the mean of many is a prediction. A state's shares are as the DFT code divides it among the atoms, and another division would give other shares.", "zero_of_the_shifts": "The blank only adds HfO₂ to HfO₂, which should shift nothing, yet its vacuum step lies 0.26 ± 0.05 V from that of the stack with no layer, for an unknown cause. So the zero of these shifts is unsure by about that much, and those from the blank were mostly more negative than the measured ones.", "threshold_shift_of_all_cells_V": {"mean": -0.756, "standard_error": 0.068, "cells": 102, "mean_from_the_stack_with_no_layer": -0.483}, "r2SCAN": {"vacuum_step_hafnia_less_silica_eV": 0.221, "slab_gap_eV": 0.739, "highest_filled_state_shares": {"O": 0.94, "Si": 0.0, "Hf": 0.03, "La": 0.03, "Hg": 0.0}, "lowest_empty_state_shares": {"O": 0.43, "Si": 0.03, "Hf": 0.0, "La": 0.01, "Hg": 0.53}, "threshold_shift_V": -1.197, "largest_force_left_eV_per_angstrom": 1.022, "dopants": {"Hg": {"effective_coordination_number": 3.35, "oxygen_bond_angstrom": 2.235, "share_of_its_oxygens_on_Si": 0.88, "share_of_its_oxygens_on_Hf": 0.0}, "La": {"effective_coordination_number": 5.19, "oxygen_bond_angstrom": 2.407, "share_of_its_oxygens_on_Si": 0.48, "share_of_its_oxygens_on_Hf": 0.56}}, "Si_O_Si_bridges": 41, "oxygens_on_one_Si": 14, "O_O_bonds": 0}, "structure_from_the_learned_potentials": {"cell_angstrom": [10.5, 10.5, 30.0], "elements": "O O O O O O Si O Si Si Si O O O O O Si Si Si O O O O O O Si Si Si O O O Si O O O O Si O O O O Si O O O O Si Si O O Si Si O O Si O O O O O Si Si Si Si O O O Si O O O Si O O Hf O O Hf O Hf O O O Hf O Hf O O O O Hf O Hf Hf Hf Hf O O O O O O Hf O O O Hf O Hf O O O O Hf O O Hf Hf O O O Hf O O Hf O Hf O O O Hf Hf O O O Hf Hf O O O O Hf O O La O O O O La O O O Hg O La La O La O La Hg O", "tags": "1011100110110100010100100110001000010111100100001000111100111110010101012111221222212211122121112112112221111211222212122112211221112212211122211111111111111111111", "positions_angstrom": [[7.921, 2.308, 10.418], [5.072, 6.774, 6.729], [3.837, 6.584, 10.982], [7.297, 3.507, 12.612], [9.851, 8.624, 12.235], [7.881, 7.636, 6.392], [1.552, 8.604, 6.734], [3.059, 4.117, 10.704], [3.023, 5.59, 9.964], [4.148, 9.952, 6.567], [9.423, 1.032, 13.579], [8.627, 2.168, 18.563], [2.979, 3.093, 6.636], [1.017, 3.237, 12.201], [3.766, 5.393, 8.459], [9.77, 1.144, 8.824], [4.413, 2.364, 6.868], [3.743, 6.329, 12.612], [8.202, 1.289, 9.227], [5.529, 9.398, 10.591], [1.189, 4.68, 8.218], [5.832, 3.13, 6.56], [1.942, 9.172, 12.146], [2.469, 7.542, 7.599], [9.342, 5.638, 5.671], [8.414, 7.891, 12.4], [3.011, 9.2, 13.361], [9.357, 4.074, 6.117], [6.7, 7.83, 8.583], [0.802, 9.751, 7.598], [1.542, 6.317, 9.922], [0.252, 5.694, 9.079], [4.373, 0.968, 6.019], [9.897, 6.681, 8.079], [2.63, 5.498, 6.136], [7.662, 7.999, 10.971], [3.447, 0.871, 9.021], [9.766, 2.496, 14.157], [0.489, 9.897, 10.197], [5.773, 1.391, 11.706], [9.546, 4.56, 17.778], [7.42, 2.819, 6.84], [1.883, 1.278, 8.838], [2.477, 5.325, 12.911], [0.444, 3.66, 6.03], [4.423, 2.023, 8.456], [1.805, 4.212, 6.761], [0.62, 0.262, 8.837], [3.264, 2.775, 13.253], [3.784, 10.035, 8.159], [9.432, 7.019, 6.538], [6.34, 7.835, 7.006], [3.486, 7.668, 13.483], [9.76, 5.024, 10.111], [6.897, 8.882, 9.876], [7.572, 8.482, 13.667], [8.34, 2.939, 5.431], [7.462, 1.465, 7.773], [2.324, 9.822, 14.678], [3.61, 0.622, 10.586], [4.85, 0.086, 11.464], [3.988, 1.618, 17.832], [2.483, 3.818, 12.229], [3.541, 6.37, 7.184], [8.438, 3.956, 7.516], [7.722, 10.253, 9.589], [2.795, 9.296, 5.862], [7.202, 2.098, 11.904], [5.598, 9.187, 6.442], [9.325, 0.112, 14.884], [0.24, 7.899, 5.995], [0.476, 9.679, 11.787], [7.941, 3.11, 22.55], [1.905, 5.18, 19.974], [3.503, 6.599, 20.245], [8.92, 5.131, 15.347], [7.94, 10.111, 22.551], [4.102, 1.356, 23.048], [9.049, 10.07, 18.935], [1.436, 6.605, 24.143], [7.984, 1.358, 24.508], [10.468, 6.607, 22.749], [10.468, 3.107, 22.751], [8.391, 3.019, 20.347], [2.731, 4.856, 24.519], [1.437, 3.105, 24.143], [8.571, 6.343, 12.757], [3.98, 1.662, 20.968], [9.302, 1.244, 20.967], [7.984, 4.857, 24.506], [6.691, 3.104, 24.137], [5.404, 6.533, 19.55], [9.354, 4.856, 23.035], [5.298, 2.924, 20.008], [0.011, 5.176, 19.374], [7.755, 10.278, 20.486], [0.29, 1.355, 24.563], [4.09, 4.528, 20.901], [1.02, 9.768, 18.43], [5.544, 1.354, 24.569], [3.921, 8.444, 21.019], [3.468, 1.774, 16.316], [1.437, 10.104, 24.143], [0.29, 4.856, 24.565], [2.69, 6.609, 22.562], [9.883, 8.096, 16.119], [9.13, 6.387, 16.87], [7.356, 7.227, 16.356], [10.475, 1.167, 18.794], [10.467, 10.105, 22.752], [6.912, 9.956, 16.62], [6.619, 8.705, 20.052], [5.215, 10.105, 22.756], [6.691, 6.604, 24.136], [2.731, 1.359, 24.52], [5.544, 8.354, 24.568], [10.204, 8.415, 19.336], [9.354, 1.356, 23.036], [1.563, 1.074, 20.182], [2.689, 3.11, 22.56], [7.942, 6.609, 22.55], [7.224, 6.762, 20.395], [3.042, 7.891, 18.791], [2.732, 8.358, 24.517], [4.103, 8.355, 23.046], [0.435, 6.842, 18.159], [8.177, 9.066, 15.519], [5.544, 4.855, 24.568], [7.983, 8.357, 24.505], [5.509, 2.089, 18.174], [2.556, 9.735, 20.06], [2.275, 3.024, 20.47], [0.29, 8.354, 24.565], [5.215, 3.105, 22.756], [4.067, 7.814, 16.277], [6.691, 10.104, 24.138], [9.355, 8.355, 23.035], [0.358, 1.738, 16.937], [9.225, 4.931, 20.906], [8.951, 8.385, 20.976], [5.215, 6.604, 22.754], [4.102, 4.855, 23.047], [2.689, 10.111, 22.561], [6.826, 4.29, 20.084], [5.43, 8.569, 17.777], [6.766, 1.59, 20.555], [4.288, 10.097, 12.885], [8.099, 0.962, 12.657], [1.143, 8.424, 20.648], [6.846, 5.801, 14.429], [3.731, 0.079, 18.401], [8.568, 6.808, 18.941], [5.07, 5.61, 13.092], [4.924, 3.147, 14.395], [0.198, 0.536, 12.662], [2.013, 8.295, 16.662], [9.563, 4.34, 12.254], [3.285, 2.838, 18.767], [8.563, 2.888, 16.338], [0.296, 3.153, 19.71], [1.66, 1.589, 14.988], [6.599, 5.033, 9.814], [6.498, 3.696, 15.5]]}, "structure_after_r2SCAN": {"cell_angstrom": [10.5, 10.5, 30.0], "elements": "O O O O O O Si O Si Si Si O O O O O Si Si Si O O O O O O Si Si Si O O O Si O O O O Si O O O O Si O O O O Si Si O O Si Si O O Si O O O O O Si Si Si Si O O O Si O O O Si O O Hf O O Hf O Hf O O O Hf O Hf O O O O Hf O Hf Hf Hf Hf O O O O O O Hf O O O Hf O Hf O O O O Hf O O Hf Hf O O O Hf O O Hf O Hf O O O Hf Hf O O O Hf Hf O O O O Hf O O La O O O O La O O O Hg O La La O La O La Hg O", "tags": "1011100110110100010100100110001000010111100100001000111100111110010101012111221222212211122121112112112221111211222212122112211221112212211122211111111111111111111", "positions_angstrom": [[7.826, 2.417, 10.277], [5.072, 6.774, 6.729], [4.026, 6.575, 10.765], [7.664, 3.472, 12.579], [10.097, 8.449, 12.146], [7.881, 7.636, 6.392], [1.552, 8.604, 6.734], [3.297, 4.078, 10.633], [3.07, 5.544, 9.931], [4.148, 9.952, 6.567], [9.818, 0.954, 13.488], [9.574, 1.614, 18.26], [2.979, 3.093, 6.636], [1.416, 3.308, 12.295], [3.766, 5.393, 8.459], [9.77, 1.144, 8.824], [4.413, 2.364, 6.868], [4.309, 6.279, 12.32], [8.202, 1.289, 9.227], [5.578, 9.388, 10.606], [1.189, 4.68, 8.218], [5.832, 3.13, 6.56], [2.205, 8.888, 11.997], [2.469, 7.542, 7.599], [9.342, 5.638, 5.671], [8.603, 7.886, 12.406], [3.301, 8.991, 13.186], [9.357, 4.074, 6.117], [6.7, 7.83, 8.583], [0.802, 9.751, 7.598], [1.562, 6.214, 9.984], [0.252, 5.694, 9.079], [4.373, 0.968, 6.019], [9.897, 6.681, 8.079], [2.63, 5.498, 6.136], [7.767, 8.062, 10.999], [3.447, 0.871, 9.021], [10.2, 2.381, 14.091], [0.601, 9.879, 10.193], [6.084, 1.294, 11.827], [10.434, 4.103, 17.268], [7.42, 2.819, 6.84], [1.883, 1.278, 8.838], [3.16, 5.242, 12.907], [0.444, 3.66, 6.03], [4.423, 2.023, 8.456], [1.805, 4.212, 6.761], [0.62, 0.262, 8.837], [3.794, 2.67, 13.111], [3.784, 10.035, 8.159], [9.432, 7.019, 6.538], [6.34, 7.835, 7.006], [4.104, 7.582, 13.257], [9.706, 5.117, 10.177], [6.938, 8.881, 9.879], [7.97, 8.468, 13.765], [8.34, 2.939, 5.431], [7.462, 1.465, 7.773], [2.648, 9.343, 14.612], [3.769, 0.72, 10.585], [5.004, 0.15, 11.456], [4.976, 1.084, 17.48], [2.933, 3.744, 12.212], [3.541, 6.37, 7.184], [8.438, 3.956, 7.516], [7.744, 10.257, 9.586], [2.795, 9.296, 5.862], [7.512, 2.072, 11.859], [5.598, 9.187, 6.442], [9.437, 0.156, 14.82], [0.24, 7.899, 5.995], [0.74, 9.5, 11.737], [9.021, 2.573, 22.179], [2.836, 4.661, 19.626], [4.465, 6.024, 19.956], [9.477, 4.991, 14.93], [9.021, 9.574, 22.18], [5.182, 0.819, 22.676], [10.09, 9.501, 18.564], [2.517, 6.068, 23.771], [9.065, 0.821, 24.136], [11.549, 6.07, 22.378], [11.548, 2.57, 22.38], [9.408, 2.491, 20.045], [3.812, 4.319, 24.148], [2.518, 2.568, 23.772], [8.622, 6.305, 12.644], [4.996, 1.102, 20.595], [10.345, 0.696, 20.58], [9.064, 4.32, 24.134], [7.772, 2.567, 23.766], [6.439, 5.984, 19.317], [10.435, 4.319, 22.664], [6.31, 2.369, 19.662], [0.961, 4.618, 18.904], [8.798, 9.749, 20.135], [1.371, 0.818, 24.192], [5.082, 3.974, 20.512], [2.098, 9.241, 18.112], [6.625, 0.818, 24.197], [4.977, 7.929, 20.604], [4.401, 1.223, 15.971], [2.518, 9.567, 23.772], [1.37, 4.32, 24.194], [3.771, 6.072, 22.19], [10.654, 7.848, 15.905], [10.003, 6.039, 16.54], [8.184, 6.963, 16.383], [11.465, 0.616, 18.491], [11.547, 9.568, 22.381], [7.688, 9.612, 16.816], [7.714, 8.115, 19.81], [6.296, 9.568, 22.384], [7.771, 6.067, 23.765], [3.812, 0.822, 24.149], [6.624, 7.817, 24.197], [11.276, 7.875, 18.984], [10.435, 0.819, 22.664], [2.54, 0.583, 19.908], [3.77, 2.573, 22.189], [9.022, 6.072, 22.179], [8.317, 6.18, 20.12], [4.068, 7.177, 18.37], [3.812, 7.821, 24.146], [5.184, 7.818, 22.675], [1.441, 6.317, 17.676], [8.89, 8.859, 15.588], [6.624, 4.318, 24.197], [9.064, 7.82, 24.134], [6.504, 1.621, 17.759], [3.572, 9.309, 19.827], [3.263, 2.529, 20.126], [1.37, 7.817, 24.194], [6.296, 2.568, 22.384], [5.269, 6.993, 15.842], [7.772, 9.567, 23.766], [10.435, 7.818, 22.664], [1.225, 1.236, 16.643], [10.249, 4.404, 20.514], [10.059, 7.858, 20.613], [6.296, 6.067, 22.383], [5.182, 4.318, 22.676], [3.77, 9.574, 22.19], [7.843, 3.728, 19.691], [6.335, 8.013, 17.793], [7.776, 1.038, 20.211], [4.377, 10.178, 12.86], [8.62, 0.994, 12.376], [2.245, 7.859, 20.275], [6.979, 5.855, 14.669], [4.741, -0.438, 18.105], [9.672, 6.25, 18.652], [5.78, 5.682, 12.471], [5.389, 3.0, 14.374], [0.626, 0.299, 12.738], [3.072, 7.593, 16.374], [10.013, 4.421, 12.773], [4.259, 2.281, 18.418], [8.958, 2.466, 16.282], [1.268, 2.633, 19.278], [2.366, 1.209, 14.853], [7.501, 5.273, 10.796], [6.912, 3.636, 15.48]]}, "run_times": ["melt and quench of 2 cells with the learned potential PET-MAD, 64 runs (163 atoms): 2,840 to 6,545 s each on 4 vCPUs (AMD EPYC, Intel Xeon).", "r²SCAN relaxation, 112 runs (163 atoms): 130 to 1,193 s each on 16 vCPUs (AMD EPYC, Intel Xeon).", "HSE06 single point, 4 runs (163 atoms): 837 to 1,008 s each on 16 vCPUs (Intel Xeon)."]}